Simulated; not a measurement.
{"formula": "CaCuScTe2Se", "space_group": "Cmcm", "property": "refractive index and optical absorption", "method": {"name": "r²SCAN by independent particles, moved to HSE06's gap, without excitons, local fields, phonons or spin–orbit coupling", "program": "dft", "known_error": "In our tests on 54 crystals with direct gaps over 1.2 eV, it missed the refractive index measured below the gap by 3% on average, while Abbe numbers were about a quarter too high, and absorption near the edge was often only half the measured."}, "notes": ["If p, d or f levels of Te form a band edge, spin–orbit coupling mixes them, which can brighten a weak or forbidden transition, though not one that parity forbids, and can shrink the spread between polarisations.", "The onsets share the error of HSE06's gap. In our tests on 80 compounds of Cu or Ag, HSE06 missed the measured gap by 0.35 eV on average, and was usually too narrow.", "The remaining notes are on the crystal's structure and ground state.", "r²SCAN puts Cu's and Ag's filled d levels too high, so such a compound's gap is typically 0.6 to 1.1 eV too narrow, and can close.", "With spin–orbit coupling a gap in r²SCAN is usually too narrow, so it needn't be nearer the real one than the gap without."], "caution": "Some of these results are doubtful; see the notes after them.", "structure": {"cell": {"a": 4.108, "b": 13.896, "c": 10.37}, "sites": [["Ca", "4c", 0, 0.2659, 0.25], ["Cu", "4c", 0, 0.5212, 0.25], ["Sc", "4a", 0, 0, 0], ["Te", "8f", 0, 0.357, 0.5606], ["Se", "4c", 0, 0.9244, 0.25]], "relaxed_in": "r²SCAN", "starting_structure": "a calculated one from the Open Quantum Materials Database"}, "values": {"refractive_index_at_long_wavelengths": 3.07, "electronic_permittivity": 9.41, "refractive_index_at_589_nm": 3.6, "refractive_index_at_589_nm_by_polarisation": {"along a": 3.55, "along b": 3.58, "along c": 3.68}, "birefringence_at_long_wavelengths": 0.123, "birefringence_at_589_nm": 0.127, "abbe_number": null, "onset_of_direct_absorption_at_1_per_μm_eV": 1.45, "onset_above_band_gap_eV": 0.41, "onset_of_direct_absorption_at_10_per_μm_eV": 2.31, "direct_absorption_at_589_nm_per_μm": 6.4, "efficiency_of_an_ideal_solar_cell_0.5_μm_thick_by_direct_absorption_percent": 21.3}, "ground_state": {"method": "r²SCAN", "program": "dft", "energy_above_hull_meV_per_atom": 53, "magnetic_order": "none"}, "notes_on_the_results": {"notes": ["Every transition is moved up by 0.52 eV, which makes the least direct gap 1.35 eV, as in HSE06. The band gap in HSE06 is 1.04 eV, and without phonons nothing is absorbed between the two.", "The transition across r²SCAN's least direct gap, at Γ, is weak: its Kane energy 2|p|²/m is 0.26 eV, as a mean over polarisations (0.76 along a, 0.00 along b and 0.01 along c). That is summed over the 2 transitions within about 0.03 eV of the lowest. The first transition at that point whose mean Kane energy is 1 eV or more lies 0.67 eV higher.", "Some polarisation reaches 1 per μm at 1.38 eV, and at 2.13 eV all of them do, a spread of 0.76 eV. By axis, it is first reached at 1.38 eV along a, 1.59 eV along b and 2.13 eV along c.", "Up to 8 eV, the mean ε₂, smoothed, has peaks of 11 at 2.8 eV and 11 at 4.7 eV.", "Light of 589 nm lies above the direct gap, so the index there is the real part of a complex one, which we haven't tested and which can change fast with the wavelength. The mean index rises by 0.4575 from 656 to 486 nm, for an Abbe number of 5.7, which doesn't count, since the crystal absorbs at or near those wavelengths.", "Sunlight (AM1.5G) offers 46.0 mA/cm² above the band gap of 1.04 eV, of which a film 500 nm thick on a mirror, with no reflection at its front, absorbs 31.2 by direct transitions. With only the radiative loss of a perfect absorber with that gap, a film's efficiency would be 21.3%. With so indirect a gap a real film also absorbs with a phonon's help, as silicon does, and could be far more efficient.", "Spin–orbit coupling, which is left out, narrows the least direct gap by 0.15 eV, and may move the onsets by as much. The absorption at 589 nm could then be much stronger."]}, "run_times": {"this_property": ["HSE06 single point with band energies (12 atoms, 81 k-points, bands at 3 k-points): 59 s on 16 vCPUs (AMD EPYC).", "HSE06 single point (12 atoms, 81 k-points): 2.3 min on 16 vCPUs (AMD EPYC).", "r²SCAN single point with independent-particle optics, 2 runs (12 atoms, 120 k-points): 32 s (1 k-point for the optics, 39 empty bands) and 15 min (75 empty bands) on 4 vCPUs (AMD EPYC).", "Together these used 1.9 vCPU-hours."]}}